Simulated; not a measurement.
{"formula": "ZrNi", "space_group": "Cmcm", "property": "relaxed structure and ground state", "method": {"name": "PBE", "program": "VASP 6.6.1", "in_general": "The crystal is relaxed with density functional theory in VASP, a plane-wave PAW code, using PBE, a GGA functional, with spin. DFT starts from a learned potential's guess (PET-MAD or PET-OMat) where that lies near the starting structure, and from the starting structure too where the guess goes far. A few collinear magnetic orders are tried wherever a moment survives, and the relaxation keeps the starting symmetry unless such an order lowers it. All this is at 0 K, for perfectly ordered crystals, without zero-point energy, spin–orbit coupling, a Hubbard U or long-range dispersion forces. VASP gives the energies, forces and stresses, and our own optimiser moves the atoms and the cell, with the stress corrected for the finite cutoff."}, "values": {"volume_Å3_per_atom": 16.81, "density_g_per_cm3": 7.4, "formation_energy_eV_per_atom": -0.479, "band_gap_eV": 0.0, "magnetic_order": "none"}, "structure": {"cell": {"a": 3.301, "b": 10.001, "c": 4.075}, "sites": [["Zr", "4c", 0, 0.1389, 0.25], ["Ni", "4c", 0, 0.4168, 0.25]], "relaxed_in": "PBE", "starting_structure": "a measured one from the Crystallography Open Database", "before_relaxation": {"space_group": "Cmcm", "cell": {"a": 3.268, "b": 9.937, "c": 4.101}, "sites": [["Zr", "4c", 0, 0.1391, 0.25], ["Ni", "4c", 0, 0.4183, 0.25]]}}, "measured": ["Measured at an unlisted temperature: a = 3.268 Å, b = 9.937 Å and c = 4.101 Å (Kirkpatrick et al., Acta Crystallographica 15, 252, 1962; COD 2310219). The relaxed volume is 1.0% larger. In the measured cell, the relaxed fractional coordinates put every atom within 0.02 Å of its measured place."], "notes_on_the_results": {"notes": ["Relaxed ZrNi: space group Cmcm, 4 atoms in the primitive cell, 16.81 Å³ per atom, 7.40 g/cm³", "Neighbours: Zr has 7 Ni (4 at 2.68, 2 at 2.77 and 1 at 2.78 Å) and 8 Zr (2 at 3.30, 4 at 3.44 and 2 at 3.45 Å). Ni has 2 Ni at 2.63 Å and 7 Zr (4 at 2.68, 2 at 2.77 and 1 at 2.78 Å).", "Formation energy: −0.479 eV per atom, from hcp Zr (space group P6_3/mmc) and ferromagnetic fcc Ni (space group Fm-3m).", "Magnetism: no moments. No lower state came from starting with parallel spins.", "Band gap (PBE): none, so it is a metal. The density of states at the Fermi level, averaged over about 0.1 eV, is 0.64 per eV per atom."]}, "run_times": {"this_calculation": ["VASP, PBE single point, 3 runs (4 atoms, light settings): from 20 s (72 k-points, spin-polarised) to 34 s (320 k-points, spin-polarised) on 16 vCPUs (Intel Xeon), summing to 77 s.", "The learned potential PET-OMat, finite-difference Hessian to precondition DFT's relaxation, 2 runs (4 atoms): 11 to 14 s each on 4 vCPUs (Intel Xeon).", "VASP, PBE relaxation, 2 runs (4 atoms): 1.9 min (270 k-points, 6 steps) and 3.6 min (1,600 k-points, 3 steps) on 16 vCPUs (Intel Xeon).", "VASP, PBE single point with band energies (4 atoms, 648 k-points, bands at 261 k-points): 90 s on 16 vCPUs (AMD EPYC).", "Together these used 2.2 vCPU-hours."]}}